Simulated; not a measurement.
{"formula": "Ag2Mo2O7", "space_group": "P-1", "property": "the electronic and static permittivities, Born charges and optical vibrations at Γ", "method": {"name": "the dielectric response, starting from the crystal as relaxed in r²SCAN+D3", "program": "our DFT code", "run_in": "r²SCAN+D3", "as_run": ["Our DFT code calculated the response to a field and the vibrations at Γ by perturbation theory in r²SCAN+D3, for the relaxed crystal. The k-mesh may be coarse for the vibrations. It wasn't refined further, since a small error in their forces would change the static permittivity by under 4%."], "by_quantity": ["birefringence: r²SCAN+D3, of the electrons alone, at long wavelengths; in size", "refractive index: r²SCAN+D3, of the electrons alone, at long wavelengths"], "in_general": "Perturbation theory gives the electronic permittivity and, except in most magnets, the Born charges. Where it can't take the ground state's functional, another stands in. Harmonic vibrations give the ions' part. Against measurements, r²SCAN's electronic permittivity was typically 5% off (HSE06's 2%), at worst 31% high or 66% low, and the top frequency 3%. Across 120 crystals, r²SCAN's static permittivity was typically 4% off below 20, and 21% above. Our DFT code gives the electrons' response and force constants. A repeat uses VASP. Our own scripts take slopes where runs give only forces or Berry phases, impose symmetry and sum rules, find the modes, and apply Gonze and Lee's formulas."}, "caution": "Some of these results are doubtful; see the notes after them.", "values": {"electronic_permittivity": 5.63, "static_permittivity": 16.0, "refractive_index": 2.372, "birefringence": 0.254, "lowest_optical_vibration_at_Γ_in_cm⁻¹": 41, "highest_vibration_at_Γ_without_the_longitudinal_shift_in_cm⁻¹": 925, "highest_vibration_at_Γ_with_the_longitudinal_shift_in_cm⁻¹": 944}, "structure": {"cell": {"a": 6.069, "b": 7.451, "c": 7.633, "alpha": 111.57, "beta": 92.32, "gamma": 113.83}, "sites": [["Ag", "2i", 0.1955, 0.2042, 0.2187], ["Ag", "2i", 0.2211, 0.7222, 0.5418], ["Mo", "2i", 0.2451, 0.733, 0.0484], ["Mo", "2i", 0.3305, 0.3275, 0.7457], ["O", "2i", 0.0744, 0.3793, 0.8904], ["O", "2i", 0.1467, 0.7601, 0.8454], ["O", "2i", 0.1648, 0.0519, 0.6631], ["O", "2i", 0.2535, 0.3945, 0.5628], ["O", "2i", 0.3543, 0.6357, 0.2677], ["O", "2i", 0.3788, 0.9958, 0.2285], ["O", "2i", 0.4914, 0.3303, 0.0304]], "relaxed_in": "r²SCAN+D3", "starting_structure": "a measured one from the Crystallography Open Database"}, "notes_on_the_results": {"notes": ["Our DFT code calculated the response to a field and the vibrations at Γ by perturbation theory in r²SCAN+D3, for the relaxed crystal. The k-mesh may be coarse for the vibrations. It wasn't refined further, since a small error in their forces would change the static permittivity by under 4%.", "Electronic permittivity ε∞, with the ions held: principal values of 5.07, 5.54 and 6.28, with a mean of 5.63. Well below the gap and above the vibrations, the mean gives a refractive index of 2.372, and the birefringence is 0.254.", "Born charges in e, as means over directions, with their range over an element's sites: Ag +1.28 to +1.37, Mo +5.52 to +5.75, O −2.77 to −1.45.", "Static permittivity, with the ions free and the cell held: principal values of 10.3, 14.4 and 23.3, with a mean of 16.0. Of the 10.4 that the ions add to the mean, 2.20 comes from the vibration at 69 cm⁻¹ (kinetic energy 71% Ag, 15% Mo and 14% O), 1.27 from that at 220 cm⁻¹ (78% O and 15% Mo) and 1.11 from that at 57 cm⁻¹ (77% Ag and 13% Mo). The lowest vibration that adds 0.1 or more is at 49 cm⁻¹ (97% Ag), and adds 0.10. The polar vibrations' mean frequency, weighted by what each adds and taken over inverse squares, is 99 cm⁻¹.", "Optical vibrations at Γ, without the longitudinal shift, run from 41 to 925 cm⁻¹, and number 63. The lowest one's kinetic energy is 95% Ag, and the highest one's 89% O and 11% Mo. With the field that a long polar wave brings, the highest frequency in any direction is 944 cm⁻¹."]}, "run_times": {"this_calculation": ["Our DFT code, r²SCAN+D3 DFPT Γ-point phonons, permittivity and Born charges with their ground state (22 atoms, 64 k-points, further k-points of its own for the field's response): 2.8 min on 16 vCPUs (Intel Xeon)."]}}